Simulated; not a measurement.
{"material": "amorphous Zr₇₀Si₃₀ oxide", "family": "amorphous high-κ oxides", "design": {"base": "Zr", "second": "Si", "second_percent": 30, "third": null, "third_percent": 0, "fourth": null, "fourth_percent": 0, "nitrogen": 0}, "nominal_atomic_percent": {"O": 66.67, "Si": 10.0, "Zr": 23.33}, "method": "One cell of this glass, which learned potentials quenched from the melt and DFT then relaxed. One cell's values scatter about the glass's. Springs kept the hot anions from pairing. So fast a quench leaves more disorder than a real glass has, and the composition may really crystallise or unmix. VASP then calculated the cells in r²SCAN+rVV10 at one k-point, without spin. A cell counts as relaxed if no force is over 0.15 eV/Å. A learned potential proposes how the ions follow a strain or a field, and directions in which it slides are pinned. That can leave one cell's modulus a fifth too high. The moduli are Voigt's averages, an upper bound. Neighbours are counted within 1.32 times the cation's usual distance to its three nearest anions, and their means are over the cations. The mean bond length averages each kind of bond's median. The formation energy is from the elements' crystals and molecules, whose runs had their own cutoff and k-meshes, with no correction. The electrons' responses are plain r²SCAN's. The spectrum is of independent electrons on a finer mesh, with the empty bands raised by HSE06's shift. Tauc's line is fitted where α is 30,000 to 200,000 per cm, and no gap is given where it ends well below the cells' lowest transitions. The index is at 633 nm, from ε∞ in a finite field, with that spectrum's dispersion.", "check_against_measurements": {"summary": "Against measurements on dense films and bulk glasses of oxides and oxynitrides, this method's mean error, and its root-mean-square error in a change, were: density 1% low and 5% (45 cases); Young's modulus 18% low and 21% (29 cases); index 1% high and 3% (34 cases); dielectric constant κ 3% low and 37% (76 cases); Tauc gap 13% low and 23% (31 cases, and 1 with no value). Over amorphous materials of all sorts, they were 1% high and 2% for 50 bond lengths, and 1% high and 13% for 53 coordination numbers. No formation energy or thermal conductivity was compared.", "properties": {"density": {"bar": "met", "least_change_taken_as_resolved": "12%"}, "Young's modulus": {"bar": "missed, with an error in a change of 21% (23% among films), against a bar of 11% and 64% for predicting no change", "least_change_taken_as_resolved": "26%"}, "refractive index": {"bar": "missed, with an error in a change of 4.1% among films, against a bar of 3.5% and 19% for predicting no change", "least_change_taken_as_resolved": "7%"}, "dielectric constant κ": {"bar": "missed, with an error in a change of 37% (45% among films), against a bar of 15% and 90% for predicting no change", "least_change_taken_as_resolved": "57%"}, "Tauc gap": {"bar": "missed, with an error in a change of 23%, against a bar of 9% and 39% for predicting no change", "least_change_taken_as_resolved": "26%"}, "mean bond length": {"bar": "missed, with an error in a change of 2.7% among films, against a bar of 2% and 22% for predicting no change", "least_change_taken_as_resolved": "4%"}, "mean coordination number": {"bar": "missed, with an error in a change of 13% (15% among films), against a bar of 10% and 69% for predicting no change", "least_change_taken_as_resolved": "17%"}}}, "known_limit": "In the comparison with measurements, five of nine films with much La or Zr had a calculated κ of 1.6 to 1.8 times the measured one, though two of LaLuO₃ had a third too little. So a rise in κ that comes from adding either may not be real.", "atoms_in_the_cell": {"O": 66, "Si": 10, "Zr": 23}, "density_g_per_cm3": 4.564, "youngs_modulus_gpa": 117.267, "mean_coordination": 5.818, "mean_bond_length_angstrom": 2.03, "formation_energy_ev_per_atom": -3.422, "static_dielectric_constant": 16.268, "refractive_index": 1.995, "tauc_gap_ev": 5.412, "bulk_modulus_gpa": 92.263, "shear_modulus_gpa": 45.517, "electronic_dielectric_constant": 3.863, "hse06_gap_between_levels_at_gamma_ev": 5.293, "failures": [], "structure_from_the_learned_potential": {"cubic_cell_side_angstrom": 10.851, "positions_angstrom": {"O": [[7.735, 5.609, 7.773], [10.167, 10.559, 4.831], [3.405, 1.157, 8.596], [3.461, 6.587, 0.347], [4.108, 6.066, 4.133], [10.171, 5.333, 0.721], [1.411, 9.574, 3.922], [6.441, 1.985, 1.772], [10.747, 2.927, 6.309], [4.322, 9.015, 4.808], [4.561, 8.632, 10.062], [1.197, 10.529, 6.743], [5.093, 4.377, 1.05], [6.562, 10.844, 9.266], [2.364, 8.258, 6.585], [9.577, 8.877, 1.048], [6.042, 3.933, 3.465], [2.252, 2.499, 6.805], [6.536, 2.911, 9.336], [9.169, 0.6, 2.159], [8.882, 3.266, 2.247], [7.85, 8.958, 8.011], [5.009, 2.236, 6.763], [8.905, 10.482, 9.928], [7.706, 9.257, 3.157], [10.043, 7.634, 3.229], [7.151, 8.47, 10.561], [5.714, 7.176, 1.864], [9.885, 6.082, 6.177], [9.716, 2.894, 8.645], [2.009, 5.883, 2.464], [10.677, 8.65, 7.729], [10.307, 5.333, 8.549], [1.738, 5.022, 4.956], [3.347, 10.722, 10.736], [5.036, 1.507, 4.019], [1.95, 0.969, 4.677], [8.029, 2.064, 4.306], [5.585, 4.666, 5.966], [3.45, 2.651, 0.301], [3.398, 8.92, 2.24], [8.119, 5.886, 2.624], [8.695, 2.321, 10.848], [3.098, 3.642, 3.433], [7.042, 0.004, 5.237], [0.554, 0.369, 9.502], [3.929, 3.797, 8.399], [2.984, 1.111, 2.144], [7.578, 3.054, 6.937], [1.74, 4.927, 10.779], [9.546, 7.595, 9.792], [6.558, 6.865, 4.665], [8.663, 8.169, 5.827], [0.211, 2.243, 0.98], [9.26, 0.687, 7.5], [1.326, 2.779, 9.424], [1.108, 7.561, 0.557], [4.482, 9.566, 7.351], [5.254, 5.606, 9.402], [7.413, 5.772, 0.202], [4.687, 7.024, 6.503], [5.413, 10.304, 2.654], [1.871, 9.024, 9.131], [10.717, 2.683, 3.787], [8.844, 4.435, 4.75], [0.955, 10.138, 1.013]], "Si": [[1.93, 6.225, 0.9], [7.634, 9.569, 9.505], [3.651, 2.397, 7.607], [0.935, 10.612, 5.085], [1.373, 9.048, 7.59], [9.188, 3.125, 3.874], [9.511, 1.976, 1.34], [3.972, 8.468, 6.305], [2.77, 5.23, 3.737], [5.264, 6.098, 5.292]], "Zr": [[7.113, 0.441, 3.137], [2.834, 8.833, 0.394], [6.207, 2.754, 5.168], [5.859, 8.42, 3.298], [3.437, 10.554, 3.428], [5.705, 7.041, 10.765], [8.066, 1.676, 9.024], [9.162, 7.183, 7.804], [0.461, 1.653, 7.939], [10.668, 9.327, 10.188], [4.558, 10.432, 9.099], [9.009, 6.867, 0.959], [9.323, 4.24, 6.95], [7.049, 4.346, 1.735], [8.81, 6.648, 4.481], [3.749, 4.444, 10.33], [10.373, 9.556, 2.693], [10.711, 4.139, 10.077], [1.459, 3.025, 4.94], [8.535, 10.139, 6.218], [6.134, 4.323, 8.028], [4.53, 2.58, 2.199], [1.868, 1.289, 0.132]]}}, "structure_relaxed_by_dft": {"cubic_cell_side_angstrom": 10.772, "positions_angstrom": {"O": [[7.628, 5.551, 7.632], [10.121, 10.463, 4.776], [3.261, 1.194, 8.702], [3.664, 6.567, 0.266], [4.069, 6.074, 4.007], [10.275, 5.539, 0.902], [1.481, 9.472, 3.895], [6.419, 1.956, 1.728], [10.673, 2.909, 6.228], [4.306, 8.951, 4.769], [4.674, 8.568, 9.912], [1.228, 10.421, 6.698], [5.085, 4.365, 1.034], [6.508, 10.76, 9.24], [2.335, 8.123, 6.508], [9.48, 8.906, 1.044], [6.005, 3.825, 3.457], [2.238, 2.431, 6.753], [6.478, 2.854, 9.306], [9.152, 0.624, 2.106], [8.891, 3.286, 2.224], [7.783, 8.887, 7.99], [4.971, 2.154, 6.859], [8.861, 10.46, 9.874], [7.631, 9.166, 3.176], [9.979, 7.611, 3.185], [7.193, 8.408, 10.584], [6.0, 7.049, 1.79], [9.865, 6.053, 6.167], [9.625, 2.841, 8.516], [1.859, 5.896, 2.395], [10.628, 8.569, 7.753], [10.125, 5.27, 8.571], [1.726, 5.033, 4.907], [3.392, 10.522, 10.733], [4.836, 1.481, 4.014], [1.957, 0.962, 4.626], [8.006, 2.037, 4.237], [5.447, 4.539, 5.872], [3.357, 2.742, 0.317], [3.586, 8.737, 2.253], [8.123, 5.796, 2.615], [8.774, 2.465, 10.737], [3.041, 3.679, 3.321], [6.918, 0.13, 5.21], [0.583, 0.344, 9.426], [3.833, 3.814, 8.366], [2.961, 1.09, 2.079], [7.511, 2.958, 6.883], [1.625, 4.972, 10.646], [9.48, 7.536, 9.78], [6.512, 6.771, 4.585], [8.585, 8.113, 5.803], [0.305, 2.276, 0.964], [9.205, 0.641, 7.411], [1.236, 2.802, 9.303], [1.094, 7.571, 0.494], [4.405, 9.512, 7.274], [5.267, 5.532, 9.263], [7.474, 5.626, 0.124], [4.662, 6.929, 6.429], [5.408, 10.265, 2.6], [1.974, 8.951, 9.065], [10.69, 2.65, 3.737], [8.81, 4.407, 4.733], [0.972, 10.078, 1.067]], "Si": [[1.07, 6.037, 0.991], [7.601, 9.514, 9.486], [3.578, 2.384, 7.648], [0.97, 10.51, 5.046], [1.406, 8.94, 7.551], [9.162, 3.106, 3.853], [9.532, 2.006, 1.332], [3.942, 8.374, 6.245], [2.694, 5.262, 3.633], [5.216, 5.997, 5.2]], "Zr": [[7.125, 0.411, 3.062], [2.947, 8.546, 0.408], [6.133, 2.589, 5.15], [5.713, 8.319, 3.2], [3.457, 10.515, 3.403], [5.696, 6.935, 10.602], [7.994, 1.651, 8.964], [9.081, 7.11, 7.791], [0.44, 1.599, 7.839], [10.66, 9.242, 10.135], [4.505, 10.362, 9.035], [8.71, 7.007, 1.017], [9.233, 4.21, 6.898], [7.007, 4.297, 1.72], [8.769, 6.605, 4.454], [3.659, 4.583, 10.298], [10.388, 9.531, 2.655], [10.553, 3.992, 10.029], [1.494, 3.027, 4.9], [8.423, 10.071, 6.139], [6.034, 4.218, 7.932], [4.482, 2.594, 2.15], [1.964, 1.233, 0.09]]}}, "run_times": ["melt and quench on the learned potential PET-MAD-S 1.6 (with VASP's single points, to correct its pressure), 6 runs (99 to 102 atoms): 3,998 to 4,612 s each on 4 vCPUs (AMD EPYC).", "r²SCAN+rVV10 relaxation in VASP, 6 runs (99 to 102 atoms): 288 to 1,504 s each on 16 vCPUs (AMD EPYC, Intel Xeon).", "r²SCAN response to a field in VASP, 4 runs (99 to 102 atoms): 1,704 to 2,581 s each on 16 vCPUs (AMD EPYC).", "r²SCAN+rVV10 force constants in VASP, 4 runs (99 to 102 atoms): 571 to 678 s each on 16 vCPUs (AMD EPYC).", "r²SCAN+rVV10 elastic constants in VASP, 6 runs (99 to 102 atoms): 639 to 1,231 s each on 16 vCPUs (AMD EPYC, Intel Xeon).", "HSE06 levels in VASP, 4 runs (99 to 102 atoms): 125 to 313 s each on 16 vCPUs (AMD EPYC, Intel Xeon).", "r²SCAN optical spectrum in VASP, 4 runs (99 to 102 atoms): 603 to 833 s each on 16 vCPUs (AMD EPYC)."]}